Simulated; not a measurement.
{"formula": "Sr2ZnMoN4", "space_group": "Pmmn", "property": "electric field gradients and quadrupole couplings", "method": {"name": "r²SCAN", "program": "dft", "known_error": "In our tests on 74 crystals, 83 quadrupole couplings of various elements lay typically 10% from the measured ones, and within 25% four times in five, though small ones can be far off."}, "notes": ["The gradients are for atoms at rest. Vzz is the tensor's principal value of largest size. A coupling is the size of eQVzz/h, for the isotope's tabulated quadrupole moment Q (Stone, IAEA, INDC(NDS)-0833, 2021). A site's number counts its element's sites in the structure's order.", "The remaining notes are on the crystal's structure and ground state.", "The gap in r²SCAN is typically 20 to 30% too narrow, by our tests."], "structure": {"origin_choice": 2, "cell": {"a": 5.843, "b": 6.991, "c": 6.164}, "sites": [["Sr", "4e", 0.25, 0.0002, 0.2409], ["Zn", "2a", 0.25, 0.25, 0.7851], ["Mo", "2b", 0.25, 0.75, 0.8017], ["N", "4e", 0.25, 0.5183, 0.6475], ["N", "4f", 0.5026, 0.25, 0.0133]], "relaxed_in": "r²SCAN", "starting_structure": "a calculated one from the Alexandria database"}, "values": {"sites": {"Sr": {"Vzz_1e21_V_per_m2": 10.3, "asymmetry": 0.68, "isotope": "87Sr", "quadrupole_coupling_size_MHz": 76.1, "highest_NQR_line_MHz": 12.2}, "Zn": {"Vzz_1e21_V_per_m2": -3.08, "asymmetry": 0.7, "isotope": "67Zn", "quadrupole_coupling_size_MHz": 9.09, "highest_NQR_line_MHz": 2.53}, "Mo": {"Vzz_1e21_V_per_m2": -10.3, "asymmetry": 0.15, "isotope": "95Mo", "quadrupole_coupling_size_MHz": 5.49, "highest_NQR_line_MHz": 1.64}, "N1": {"Vzz_1e21_V_per_m2": -2.86, "asymmetry": 0.73, "Vzz_axis": "at 43° to its shortest bond (to Mo)", "isotope": "14N", "quadrupole_coupling_size_MHz": 1.41, "highest_NQR_line_MHz": 1.31}, "N2": {"Vzz_1e21_V_per_m2": 1.58, "asymmetry": 0.7, "Vzz_axis": "at 63° to its shortest bond (to Mo)", "isotope": "14N", "quadrupole_coupling_size_MHz": 0.78, "highest_NQR_line_MHz": 0.721}}}, "ground_state": {"method": "r²SCAN", "program": "dft", "energy_above_hull_meV_per_atom": 21, "magnetic_order": "none"}, "notes_on_the_results": {"notes": ["By Löwdin's projections, N1's p orbital along the axis of Vzz holds 1.45 electrons, and the two across it 1.41 each on average; N2's p orbital along the axis of Vzz holds 1.39 electrons, and the two across it 1.43 each on average. These counts move charge from anions to cations, so they compare only between sites with like neighbours, and to about 0.03 electron. In our tests an imbalance of under 0.2 electron followed the gradient poorly."]}, "run_times": {"this_property": ["r²SCAN single point with electric field gradients (16 atoms, 160 k-points): 22 s on 4 vCPUs (AMD EPYC).", "r²SCAN single point (16 atoms, 160 k-points): 36 s on 4 vCPUs (AMD EPYC).", "Together these used 3.9 vCPU-minutes."]}}